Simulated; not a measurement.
{"material": "amorphous SiO₂/largely crystalline HfO₂ with an oxide layer of 75% Ca and 25% Sr", "family": "dipole layers between amorphous silica and largely crystalline hafnia", "design": {"dopant": "Sr", "codopant": "Ca", "share": 75}, "added_cations_1e14_per_cm2": {"Ca": 5.44, "Sr": 1.81}, "method": "Learned potentials made this structure. NEP89 quenched the two films, and PET-MAD relaxed them, and then, with every mass set to 25 u, melted the middle of the stack at 5000 K, held it at 3200 K for 4.5 ps, cooled it to 1400 K in 9 ps and then to 100 K, and relaxed it. r²SCAN at 500 eV (PAW, Γ point, dipole correction) then relaxed it for up to 12 steps, towards 0.12 eV/Å. Atoms tagged 0 stayed where the potentials put them, and those tagged 2 moved as one body. The undoped stacks' and crystalline oxides' values were calculated beforehand in the DFT code, with the same PAW files. A threshold shift is the vacuum step of a blank, which is the same stack with a layer of HfO₂, less this stack's.", "check_against_measurements": "This method missed its check: for six elements, differences between mean shifts were 0.32 V off, where 0.25 was allowed and predicting no change gives 0.44. That supports a large change's direction, and not its size. The other quantities are unchecked. No measured shift was compared for Ca. Measured with Sr alone, in other stacks: the most negative of five caps of unknown dose (Kirsch et al., Applied Physics Letters, 2008), whose shifts were 0.25 to 0.6 V in size (Sivasubramani et al., VLSI Symposium 2007).", "limits": "There is no silicon channel, gate metal or fixed charge, and the layer was put at the interface by hand. The potentials have no explicit long-range electrostatics. PET-MAD's energies favour large dipoles more than r²SCAN's do, so it probably exaggerates differences between layers. The slab's free faces can set its gap. The melt's height is fixed by an assumed volume for each oxide, which the added thickness mostly repeats.", "note": "This is one small glass. Its step scatters from glass to glass by 0.6 to 1.2 V, depending on the layer, so only the mean of many is a prediction. A state's shares are as the DFT code divides it among the atoms, and another division would give other shares.", "zero_of_the_shifts": "The blank only adds HfO₂ to HfO₂, which should shift nothing, yet its vacuum step lies 0.26 ± 0.05 V from that of the stack with no layer, for an unknown cause. So the zero of these shifts is unsure by about that much, and those from the blank were mostly more negative than the measured ones.", "threshold_shift_of_all_cells_V": {"mean": -0.994, "standard_error": 0.088, "cells": 128, "mean_from_the_stack_with_no_layer": -0.729}, "r2SCAN": {"vacuum_step_hafnia_less_silica_eV": -0.91, "slab_gap_eV": 4.225, "highest_filled_state_shares": {"O": 0.95, "Si": 0.0, "Hf": 0.03, "Ca": 0.01, "Sr": 0.01}, "lowest_empty_state_shares": {"O": 0.56, "Si": 0.07, "Hf": 0.06, "Ca": 0.25, "Sr": 0.05}, "threshold_shift_V": -0.192, "largest_force_left_eV_per_angstrom": 0.063, "dopants": {"Ca": {"effective_coordination_number": 4.67, "oxygen_bond_angstrom": 2.321, "share_of_its_oxygens_on_Si": 0.75, "share_of_its_oxygens_on_Hf": 0.4}, "Sr": {"effective_coordination_number": 4.95, "oxygen_bond_angstrom": 2.521, "share_of_its_oxygens_on_Si": 0.6, "share_of_its_oxygens_on_Hf": 0.4}}, "Si_O_Si_bridges": 40, "oxygens_on_one_Si": 16, "O_O_bonds": 0}, "structure_from_the_learned_potentials": {"cell_angstrom": [10.5, 10.5, 29.0], "elements": "O Si O Si O O Si Si O Si O Si O O O O Si O O O O Si Si O O O Si O O O O O Si O O O O Si O O O O Si O O Si Si Si O O O Si O O Si O O O O O O Si Si O O O O O Si Si Si Si O O O O O Hf O Hf O Hf O O O O Hf O O O Hf O O O Hf Hf O O O O O Hf O O O Hf O O O O O Hf Hf Hf Hf Hf Hf O O Hf O O O O Hf Hf O Hf O O Hf O Hf O O O O Hf Hf Hf O O O O O Ca Sr O Ca O Ca O O Ca Sr O Ca O O Ca", "tags": "1100011110000011101010000110011010101000100101000000110010011111111111001212111211112212122112111112212212221221121221222122121222221111221212111111111111111111", "positions_angstrom": [[2.729, 0.232, 12.843], [6.223, 3.046, 11.154], [5.775, 4.204, 5.695], [0.482, 7.724, 6.338], [7.397, 4.171, 7.704], [2.655, 3.588, 10.094], [5.567, 10.473, 11.02], [4.797, 7.672, 16.668], [5.046, 4.082, 10.78], [7.151, 4.893, 6.258], [1.87, 5.605, 8.573], [2.647, 4.184, 8.584], [4.549, 8.046, 6.596], [10.038, 4.964, 7.569], [7.065, 2.679, 9.796], [7.512, 5.247, 10.257], [6.504, 6.49, 9.932], [0.224, 9.252, 5.794], [7.704, 7.68, 9.879], [6.677, 8.81, 7.709], [5.562, 1.557, 11.445], [1.114, 0.074, 6.246], [10.056, 5.0, 5.938], [2.691, 8.866, 8.499], [0.391, 0.531, 7.614], [0.766, 1.689, 11.958], [3.516, 4.169, 11.369], [0.072, 7.45, 7.913], [1.223, 1.496, 5.465], [10.11, 5.974, 10.052], [8.836, 1.474, 12.66], [8.544, 4.627, 5.434], [2.964, 9.403, 9.987], [0.797, 4.043, 5.458], [3.374, 3.651, 12.866], [3.434, 2.932, 5.749], [6.876, 10.142, 10.063], [5.918, 7.465, 7.227], [4.088, 4.281, 7.848], [10.306, 6.548, 5.456], [0.255, 9.623, 12.619], [8.363, 1.619, 7.799], [0.286, 5.98, 8.594], [9.532, 3.616, 11.205], [2.669, 10.062, 6.299], [0.21, 6.43, 16.326], [9.507, 0.617, 8.422], [7.537, 9.067, 9.054], [5.611, 6.534, 8.519], [2.092, 7.518, 6.286], [8.942, 9.605, 8.526], [4.738, 3.371, 6.652], [6.927, 3.407, 12.544], [9.663, 1.187, 9.965], [7.131, 2.637, 8.189], [1.788, 3.089, 7.711], [9.032, 6.036, 12.302], [5.706, 2.26, 7.422], [6.842, 6.506, 6.29], [9.395, 6.18, 15.449], [4.31, 10.28, 10.015], [9.738, 1.958, 11.412], [4.005, 7.032, 11.752], [5.515, 6.908, 11.115], [3.128, 5.744, 11.337], [3.164, 8.218, 11.048], [5.689, 9.768, 12.444], [1.622, 10.17, 10.446], [1.375, 0.144, 12.013], [8.99, 5.136, 10.975], [1.808, 2.898, 6.074], [3.081, 8.616, 6.934], [9.117, 3.052, 16.036], [2.014, 9.027, 23.562], [1.574, 5.728, 15.836], [5.514, 9.025, 23.558], [5.622, 8.944, 15.978], [0.352, 6.802, 19.443], [9.111, 5.378, 19.88], [3.765, 2.628, 23.124], [1.992, 0.549, 19.874], [3.849, 1.311, 19.476], [3.243, 8.062, 16.285], [5.596, 2.788, 19.985], [3.767, 4.097, 21.734], [7.266, 4.096, 21.742], [5.331, 3.993, 18.451], [2.023, 6.584, 23.507], [7.658, 7.56, 17.663], [0.264, 4.1, 21.746], [7.264, 2.623, 23.129], [2.043, 7.973, 19.121], [5.483, 0.152, 19.929], [9.014, 6.583, 23.514], [3.626, 6.717, 19.429], [0.106, 1.295, 19.35], [3.735, 0.104, 17.751], [2.88, 3.459, 15.874], [0.343, 7.899, 17.065], [2.018, 3.776, 23.554], [7.268, 1.371, 21.543], [7.113, 1.361, 19.422], [3.773, 6.625, 21.548], [0.257, 1.374, 21.548], [9.222, 7.929, 19.503], [5.517, 5.214, 22.03], [0.262, 9.346, 21.749], [7.267, 6.624, 21.552], [7.27, 4.774, 18.04], [3.763, 9.345, 21.742], [9.012, 3.775, 23.562], [9.163, 3.881, 17.761], [2.107, 4.183, 17.444], [3.766, 7.876, 23.135], [2.007, 9.417, 17.21], [0.264, 7.879, 23.142], [9.014, 5.216, 22.038], [0.18, 10.413, 17.878], [5.516, 1.332, 23.494], [7.264, 7.876, 23.138], [3.763, 1.37, 21.543], [1.909, 10.422, 15.584], [7.266, 9.343, 21.744], [5.516, 6.581, 23.508], [8.868, 9.242, 17.838], [0.263, 2.628, 23.132], [0.619, 2.92, 18.204], [5.515, 10.459, 22.025], [0.266, 6.626, 21.557], [9.012, 9.027, 23.566], [2.013, 10.463, 22.031], [5.512, 3.773, 23.555], [7.508, 6.463, 19.301], [5.134, 0.97, 14.999], [8.943, 0.14, 19.889], [1.956, 5.462, 19.908], [2.013, 1.336, 23.499], [9.013, 10.463, 22.032], [5.509, 0.332, 16.801], [2.017, 5.216, 22.032], [3.744, 5.36, 17.935], [9.01, 1.332, 23.505], [8.723, 9.396, 15.851], [5.553, 5.6, 19.867], [4.902, 7.785, 18.298], [3.548, 5.436, 14.699], [8.787, 4.21, 13.97], [0.085, 5.486, 17.757], [3.972, 9.318, 14.087], [8.78, 2.502, 19.117], [3.13, 1.924, 14.311], [5.374, 6.376, 15.904], [4.045, 7.201, 13.327], [7.5, 7.531, 15.462], [10.164, 0.408, 14.818], [3.42, 2.989, 18.55], [6.718, 1.176, 13.406], [7.264, 10.484, 17.876], [5.99, 2.157, 17.644], [9.826, 8.015, 11.454]]}, "structure_after_r2SCAN": {"cell_angstrom": [10.5, 10.5, 29.0], "elements": "O Si O Si O O Si Si O Si O Si O O O O Si O O O O Si Si O O O Si O O O O O Si O O O O Si O O O O Si O O Si Si Si O O O Si O O Si O O O O O O Si Si O O O O O Si Si Si Si O O O O O Hf O Hf O Hf O O O O Hf O O O Hf O O O Hf Hf O O O O O Hf O O O Hf O O O O O Hf Hf Hf Hf Hf Hf O O Hf O O O O Hf Hf O Hf O O Hf O Hf O O O O Hf Hf Hf O O O O O Ca Sr O Ca O Ca O O Ca Sr O Ca O O Ca", "tags": "1100011110000011101010000110011010101000100101000000110010011111111111001212111211112212122112111112212212221221121221222122121222221111221212111111111111111111", "positions_angstrom": [[2.773, 0.161, 12.678], [6.194, 2.984, 11.138], [5.775, 4.204, 5.695], [0.482, 7.724, 6.338], [7.397, 4.171, 7.704], [2.633, 3.518, 10.06], [5.568, 10.422, 10.996], [4.773, 7.514, 16.466], [5.027, 4.016, 10.744], [7.151, 4.893, 6.258], [1.87, 5.605, 8.573], [2.647, 4.184, 8.584], [4.549, 8.046, 6.596], [10.038, 4.964, 7.569], [7.06, 2.651, 9.792], [7.505, 5.23, 10.22], [6.504, 6.481, 9.92], [0.224, 9.252, 5.794], [7.687, 7.676, 9.873], [6.677, 8.81, 7.709], [5.539, 1.499, 11.432], [1.114, 0.074, 6.246], [10.056, 5.0, 5.938], [2.691, 8.866, 8.499], [0.391, 0.531, 7.614], [0.792, 1.687, 11.925], [3.497, 4.104, 11.319], [0.072, 7.45, 7.913], [1.223, 1.496, 5.465], [10.109, 5.966, 10.049], [8.865, 1.493, 12.639], [8.544, 4.627, 5.434], [2.947, 9.374, 9.988], [0.797, 4.043, 5.458], [3.346, 3.595, 12.811], [3.434, 2.932, 5.749], [6.878, 10.159, 10.031], [5.918, 7.465, 7.227], [4.088, 4.281, 7.848], [10.306, 6.548, 5.456], [0.24, 9.642, 12.581], [8.363, 1.619, 7.799], [0.286, 5.98, 8.594], [9.527, 3.61, 11.172], [2.669, 10.062, 6.299], [0.157, 6.269, 16.114], [9.507, 0.617, 8.422], [7.537, 9.067, 9.054], [5.611, 6.534, 8.519], [2.092, 7.518, 6.286], [8.942, 9.605, 8.526], [4.738, 3.371, 6.652], [6.893, 3.35, 12.522], [9.677, 1.186, 9.953], [7.131, 2.637, 8.189], [1.788, 3.089, 7.711], [8.987, 6.012, 12.28], [5.706, 2.26, 7.422], [6.842, 6.506, 6.29], [9.323, 6.009, 15.276], [4.313, 10.214, 10.002], [9.762, 1.958, 11.386], [3.974, 6.958, 11.692], [5.5, 6.855, 11.102], [3.112, 5.678, 11.24], [3.122, 8.159, 11.021], [5.727, 9.678, 12.392], [1.585, 10.134, 10.389], [1.366, 0.127, 11.948], [8.971, 5.129, 10.947], [1.808, 2.898, 6.074], [3.081, 8.616, 6.934], [9.04, 2.84, 15.892], [1.963, 8.852, 23.296], [1.501, 5.559, 15.604], [5.463, 8.85, 23.292], [5.576, 8.785, 15.76], [0.301, 6.657, 19.204], [9.051, 5.213, 19.609], [3.714, 2.452, 22.858], [1.934, 0.362, 19.596], [3.796, 1.144, 19.222], [3.208, 7.882, 16.105], [5.563, 2.632, 19.759], [3.716, 3.922, 21.467], [7.215, 3.921, 21.476], [5.267, 3.827, 18.229], [1.972, 6.409, 23.241], [7.592, 7.404, 17.399], [0.213, 3.925, 21.48], [7.212, 2.448, 22.863], [1.994, 7.819, 18.882], [5.442, -0.015, 19.658], [8.962, 6.408, 23.248], [3.582, 6.563, 19.182], [0.048, 1.12, 19.099], [3.68, -0.069, 17.519], [2.832, 3.296, 15.742], [0.296, 7.748, 16.821], [1.967, 3.601, 23.288], [7.217, 1.196, 21.277], [7.069, 1.204, 19.181], [3.721, 6.45, 21.282], [0.206, 1.199, 21.282], [9.164, 7.761, 19.235], [5.466, 5.039, 21.764], [0.211, 9.17, 21.482], [7.216, 6.448, 21.286], [7.211, 4.607, 17.806], [3.712, 9.17, 21.476], [8.961, 3.599, 23.296], [9.11, 3.733, 17.591], [2.041, 4.041, 17.288], [3.714, 7.701, 22.869], [1.964, 9.259, 16.998], [0.213, 7.704, 22.876], [8.963, 5.04, 21.772], [0.113, 10.284, 17.569], [5.464, 1.156, 23.228], [7.213, 7.7, 22.872], [3.712, 1.195, 21.276], [1.911, 10.256, 15.365], [7.215, 9.168, 21.478], [5.465, 6.406, 23.242], [8.813, 9.068, 17.562], [0.212, 2.452, 22.866], [0.556, 2.768, 18.006], [5.464, 10.284, 21.759], [0.215, 6.451, 21.29], [8.961, 8.852, 23.3], [1.962, 10.288, 21.765], [5.461, 3.598, 23.289], [7.439, 6.304, 19.034], [5.087, 0.835, 14.833], [8.897, -0.036, 19.622], [1.906, 5.294, 19.624], [1.961, 1.16, 23.233], [8.962, 10.288, 21.766], [5.469, 0.155, 16.602], [1.966, 5.041, 21.766], [3.703, 5.225, 17.673], [8.959, 1.157, 23.239], [8.661, 9.228, 15.58], [5.49, 5.434, 19.618], [4.891, 7.634, 18.095], [3.517, 5.3, 14.597], [8.829, 4.051, 13.847], [0.042, 5.332, 17.54], [3.908, 9.213, 13.971], [8.737, 2.348, 18.929], [3.115, 1.809, 14.176], [5.363, 6.223, 15.714], [3.988, 7.095, 13.264], [7.43, 7.353, 15.183], [10.126, 0.392, 14.804], [3.349, 2.863, 18.393], [6.745, 1.095, 13.365], [7.25, 10.356, 17.608], [5.886, 1.985, 17.435], [9.89, 7.958, 11.506]]}, "run_times": ["melt and quench of 2 cells with the learned potential PET-MAD, 64 runs (160 atoms): 1,913 to 5,039 s each on 4 vCPUs (AMD EPYC, Intel Xeon).", "r²SCAN relaxation, 128 runs (160 atoms): 140 to 830 s each on 16 vCPUs (AMD EPYC, Intel Xeon).", "HSE06 single point, 4 runs (160 atoms): 437 to 638 s each on 16 vCPUs (AMD EPYC)."]}